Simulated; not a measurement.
{"step": "Hf(MeCp)2(CH3)* → Hf(MeCp)2* + CH3*", "abbreviations": {"MeCp": "methylcyclopentadienyl, C6H7"}, "face": "HfSi(210)", "about": "Part of a network of reactions for the thermal atomic layer deposition of HfSi on itself. The slab was cut from the crystal at rev-vdW-DF2's lattice (a = 6.878, b = 3.778, c = 5.234 Å), and is 6.0 Å thick, with its lowest 42% of atoms held and Si outermost. In rev-vdW-DF2 it had the lowest surface energy of 39 endings of 9 low-index faces that aren't polar, each in its smallest cell, at chemical potentials midway between those of the film's equilibria with its two neighbouring solids. In rev-vdW-DF2's tests of this slab with Cl, CO and an adatom, a finer k-mesh than the energies' moved an energy of adsorption by up to 0.004 eV (0.2%), a wider cell (where the site was the same) by 0.009 eV (0.5%), and more held layers by 0.07 eV (4.1%), where the percentages are of those energies' mean size.", "method": "Plane-wave PAW DFT in our DFT code. rev-vdW-DF2 made the structures and vibrations, from starts that learned potentials proposed, and r²SCAN+rVV10, optB88-vdW and RPBE are single points on those structures. optB88-vdW is close kin to rev-vdW-DF2, so their agreement shows little, and RPBE has no dispersion, so it binds large fragments too weakly. A star marks what is adsorbed. Each fragment is alone in its cell on a clean face, where a film that grows is crowded and rough. Energies are electronic, with no zero-point energy unless they say so. The slab is Hf48Si48, with its lowest 40 atoms held, in a cell of 2.14 nm² by 25 Å, with a dipole correction. Its k-mesh is 2×2 shifted for structures and 2×2 shifted for energies, which are extrapolated from a Gaussian smearing of 0.2 eV. Each energy had a search for lower electronic states. rev-vdW-DF2's also tested for a magnet, and the other methods have spin only where it found one. Wavenumbers are with the slab held still, so by the reduced mass the stretch of a bond to one of its atoms is too low, by up to about half where that atom is much the lighter. Reactants and products are each at their lowest found, and apart, from runs that aren't among those timed here. Atoms count as bonded within 1.22 times the sum of their covalent radii plus 0.1 Å, and hollows of different stacking aren't told apart.", "search": "The learned potential PET-MAD began 36 scans and 80 guesses with the bonds half made, and refined the lowest, which it also tried at 24 other places. Another learned potential climbed from 32 copies of the lowest tops. DFT tried 1 of the lowest paths, and a lower one may exist. Moves between sites and conformers are taken to be faster than the step. One calculator jumped between all these structures, which is the likely cause of any warning on its trajectory's energy.", "known_errors": ["Against 15 barriers of small molecules on Ru, Rh, Ir and NiAl, derived from measurements (three are those of functionals that match molecular beams, one of them RPBE), the mean absolute error was 0.41 eV (46% of the mean size) in rev-vdW-DF2, 0.50 (55%) in r²SCAN+rVV10, 0.35 (39%) in optB88-vdW and 0.16 (18%) in RPBE. On average rev-vdW-DF2 put the 7 from the gas 0.56 eV (77%) too low, the 5 splittings on the surface 0.29 eV (31%) too low and the 3 recombinations 0.28 eV (22%) too high. In rev-vdW-DF2, 29 differences between them of over 0.2 eV (0.87 on average) were 58% off, and 86% had the right sign. So rev-vdW-DF2 missed our pass mark (0.2 eV and 25%, with differences under 50% off and 85% right in sign). RPBE met it. Trends between faces are barely tested. No measured case had a halogen, a precursor or a large ligand, or was on Mo or a silicide.", "In all 26 whole reactions that were checked against tabulated enthalpies (of metal halides, carbonyls and RuO₄), all four methods put the way from the gaseous precursor to the film too far uphill, by a mean 1.6 to 1.9 eV a molecule (47% to 57% of the mean size). Their spread doesn't show this error, and how it's shared among the steps is unknown.", "A random 162 steps were searched again on PET-MAD alone, about three times as hard and from another seed. In rev-vdW-DF2 its top was over 0.1 eV lower (about 14% of a typical barrier) in 24, and that much higher in 11. Only 10 of the lower ones were converged saddles that lead to the products, and those were at most 0.5 eV lower.", "As a test of the program alone, VASP made r²SCAN+rVV10 single points on the same structures for 1099 steps of smaller fragments without spin. Its barriers differed from our DFT code's by a mean 0.004 eV (0.6% of their mean size), and by at most 0.03."], "outcome": "The top is a saddle that was converged on DFT's forces, with a negative curvature along its mode. DFT relaxations from its two sides gave the structures before and after it. Those could stop at 0.05 eV/Å, so either may be a shelf and no true minimum.", "top_above_the_reactants_eV": {"rev-vdW-DF2": 0.98, "r²SCAN+rVV10": 1.1, "optB88-vdW": 0.99, "RPBE": 0.97, "range": "0.13 eV, 13% of their mean size (0.12 eV without RPBE)"}, "reaction_energy_eV": {"rev-vdW-DF2": 0.65, "r²SCAN+rVV10": 0.72, "optB88-vdW": 0.76, "RPBE": 0.73, "range": "0.11 eV, 15% of their mean size (0.11 eV without RPBE)", "signs": "agree"}, "rates": {"about": "By transition-state theory, at kT/h over the highest in free energy of the top and the two sides, with no tunnelling, diffusion or count of equivalent paths. Where two fragments meet, a constant is per site, and is to be multiplied by both coverages. The adsorbate's atoms vibrate harmonically on a rigid slab, with imaginary modes and those under 50 cm⁻¹ raised to that, which understates the entropy of what is loosely bound.", "°C": [200, 300, 400], "forward": {"rev-vdW-DF2_zero_point_change_to_the_top_eV": -0.02, "rev-vdW-DF2_prefactor_over_the_top_at_300_°C_per_s": "2.0e+12", "log10_rate_constant_per_s": {"rev-vdW-DF2": [2.1, 3.9, 5.1], "r²SCAN+rVV10": [0.8, 2.8, 4.2], "optB88-vdW": [1.9, 3.7, 5.0], "RPBE": [2.1, 3.9, 5.1], "range": [1.3, 1.1, 0.9], "range_without_RPBE": [1.3, 1.1, 0.9]}}, "backward": {"rev-vdW-DF2_zero_point_change_to_the_top_eV": -0.03, "rev-vdW-DF2_prefactor_over_the_top_at_300_°C_per_s": "9.7e+12", "log10_rate_constant_per_s": {"rev-vdW-DF2": [9.7, 10.4, 10.8], "r²SCAN+rVV10": [9.2, 9.9, 10.4], "optB88-vdW": [10.7, 11.2, 11.5], "RPBE": [10.7, 11.1, 11.4], "range": [1.5, 1.3, 1.1], "range_without_RPBE": [1.5, 1.3, 1.1]}}}, "in_rev-vdW-DF2": {"apart": {"Hf(MeCp)2(CH3)*": "Hf to 3 Hf and 2 Si; C to 1 Hf (×3); H to 1 Hf (×2)", "Hf(MeCp)2*": "Hf to 3 Hf and 2 Si; C to 1 Hf (×3); H to 1 Hf (×2)", "CH3*": "C to 2 Hf and 1 Si; H to 1 Hf (×2)"}, "along_the_path": {"before": {"eV_against_the_top_on_the_structures_mesh": -0.83, "parting_Hf1–C2_Å": 2.37, "bonded": "Hf to 2 Hf and 2 Si; C to 1 Hf (×3); H to 1 Hf (×2)"}, "top": {"eV_against_the_top_on_the_structures_mesh": 0.0, "parting_Hf1–C2_Å": 4.44, "bonded": "Hf to 2 Hf and 2 Si; C to 1 Hf (×4); H to 1 Hf (×2)"}, "after": {"eV_against_the_top_on_the_structures_mesh": -0.12, "parting_Hf1–C2_Å": 4.93, "bonded": "Hf to 2 Hf and 2 Si; C to 2 Hf; H to 1 Hf (×3); C to 1 Hf (×3)"}}, "at_the_top": {"bonds_to_the_slab_Å": {"Hf1–Si(s)": [2.69, 2.86], "Hf1–Hf(s)": [3.64, 3.66], "C2–Hf(s)": [2.36], "C6–Hf(s)": [2.84], "C11–Hf(s)": [2.83], "H12–Hf(s)": [2.24], "C30–Hf(s)": [2.65], "H31–Hf(s)": [2.2]}, "own_bonds_Å": {"Hf1–C10": 2.57, "C6–C10": 1.5, "Hf1–C11": 2.49, "C10–C11": 1.43, "Hf1–C13": 2.49, "C11–C13": 1.43, "Hf1–C15": 2.52, "C13–C15": 1.41, "Hf1–C17": 2.55, "C10–C17": 1.41, "C15–C17": 1.43, "Hf1–C23": 2.52, "C19–C23": 1.5, "Hf1–C24": 2.56, "C23–C24": 1.41, "Hf1–C26": 2.53, "C24–C26": 1.42, "Hf1–C28": 2.54, "C26–C28": 1.41, "Hf1–C30": 2.51, "C23–C30": 1.44, "C28–C30": 1.44}, "bader_charge_e": -0.25, "bader_charges_e": {"Hf1": 1.65, "C2": -0.46, "C6": -0.04, "C10": -0.11, "C11": -0.27, "C13": -0.17, "C15": -0.14, "C17": -0.14, "C19": 0.04, "C23": -0.13, "C24": -0.12, "C26": -0.15, "C28": -0.15, "C30": -0.31}, "work_function_eV": {"clean": 4.4, "with_it": 3.65}, "d_band_centre_of_the_bonded_atoms_when_clean_eV": 1.39, "largest_move_of_a_slab_atom_Å": 0.22, "wavenumbers_cm-1": "64i 40 52 69 85 96 105 118 127 131 153 157 169 196 225 246 250 260 276 278 321 335 353 358 365 485 536 579 584 594 600 617 625 761 776 811 819 826 832 871 876 888 903 930 932 934 953 1006 1013 1018 1028 1031 1044 1058 1062 1130 1171 1173 1220 1224 1310 1320 1340 1360 1363 1371 1373 1378 1390 1395 1415 1428 1435 1456 1465 1482 2726 2765 2772 2815 2836 2890 2924 2951 2978 2987 3005 3102 3124 3130 3142 3147 3159", "structure_Å": "Hf1 0.00 0.00 2.04; C2 -1.54 4.16 1.78; H3 -1.58 5.27 1.82; H4 -0.73 3.89 2.49; H5 -2.51 3.83 2.20; C6 -2.14 -2.97 2.36; H7 -1.22 -3.42 1.93; H8 -3.01 -3.08 1.66; H9 -2.40 -3.58 3.23; C10 -1.95 -1.53 2.72; C11 -2.46 -0.39 2.02; H12 -3.24 -0.45 1.23; C13 -2.23 0.78 2.82; H14 -2.57 1.78 2.58; C15 -1.56 0.37 3.99; H16 -1.24 1.02 4.80; C17 -1.38 -1.05 3.92; H18 -0.92 -1.68 4.68; C19 2.19 -2.49 3.40; H20 2.27 -2.98 2.42; H21 1.38 -2.97 3.97; H22 3.13 -2.68 3.95; C23 1.97 -1.02 3.26; C24 1.37 -0.15 4.20; H25 0.91 -0.46 5.14; C26 1.46 1.19 3.73; H27 1.07 2.08 4.23; C28 2.19 1.18 2.53; H29 2.52 2.06 1.97; C30 2.49 -0.18 2.21; H31 3.42 -0.48 1.65; Si(s) 0.25 0.70 -0.71; Hf(s) -2.31 -0.20 -0.79; Hf(s) 2.61 -0.72 -0.38; Si(s) 0.08 -1.74 0.00; Hf(s) -1.13 2.98 -0.22; Hf(s) -1.90 -3.52 -0.42"}}, "notes": ["Whatever has over nine atoms other than H is in a wider cell than the rest. Each energy is taken against its own cell's clean slab."], "run_times": ["a search for a fragment's poses with the learned potential PET-MAD (127 atoms): 1,501 s on 16 vCPUs (Intel Xeon).", "a search for a step's saddles with the learned potential PET-MAD (127 atoms): 5,666 s on 16 vCPUs (AMD EPYC).", "rev-vdW-DF2 search for a saddle and its ends in our DFT code, with the learned potential PET-MAD choosing the steps (127 atoms): 1,692 s on 16 vCPUs (AMD EPYC).", "rev-vdW-DF2 relaxation of a slab in our DFT code (96 atoms): 89 s on 16 vCPUs (AMD EPYC).", "rev-vdW-DF2 single point on a slab in our DFT code, with a search for lower electronic states, 3 runs (96 to 127 atoms): 130 to 711 s each on 16 vCPUs (AMD EPYC, Intel Xeon).", "r²SCAN+rVV10 single point on a slab in our DFT code, with a search for lower electronic states, 2 runs (96 to 127 atoms): 228 to 327 s each on 16 vCPUs (AMD EPYC, Intel Xeon).", "optB88-vdW single point on a slab in our DFT code, with a search for lower electronic states, 2 runs (96 to 127 atoms): 88 to 138 s each on 16 vCPUs (AMD EPYC, Intel Xeon).", "RPBE single point on a slab in our DFT code, with a search for lower electronic states, 2 runs (96 to 127 atoms): 66 to 92 s each on 16 vCPUs (AMD EPYC).", "searches for saddles and their ends with a learned potential, and not DFT (127 atoms): 45 s on one shared H100.", "rev-vdW-DF2 force constants of an adsorbate by finite differences in our DFT code, 6 runs (127 atoms): 1,426 to 4,929 s each on 16 vCPUs (AMD EPYC, Intel Xeon)."]}